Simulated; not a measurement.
{"series": "Ti(N(CH3)2)2Cl2* + AlI2* → Ti(N(CH3)2)2Cl* + AlClI2*, on the clean faces of conductors", "what_changes": "the face", "about": "These values are gathered from the members' own records, and the series may have further members that aren't given here. A pair of members is compared in the methods that have both. The methods disagree on it if two put it in opposite orders, each by more than any stated margin, and it's otherwise too close to tell if one is within that margin. Signs are counted likewise. A percentage is null where the mean size is within the margin. Agreement between methods doesn't show that they're right.", "quantities": [{"quantity": "the reaction's energy, in eV", "methods_and_checks": ["Plane-wave PAW DFT. rev-vdW-DF2 made the structures and vibrations, from starts that learned potentials proposed, and r²SCAN+rVV10, optB88-vdW and RPBE are single points on those structures. optB88-vdW is close kin to rev-vdW-DF2, so their agreement shows little, and RPBE has no dispersion, so it binds large fragments too weakly. A star marks what is adsorbed. Each fragment is alone in its cell on a clean face, where a film that grows is crowded and rough. Energies are electronic, with no zero-point energy unless they say so. Against 9 binding energies of H, O and small molecules on Ru, Rh and Ir, derived from measurements, the mean absolute error was 0.33 eV (29% of the mean size) in rev-vdW-DF2, 0.49 (43%) in r²SCAN+rVV10, 0.33 (29%) in optB88-vdW and 0.29 (25%) in RPBE. In rev-vdW-DF2, all of them were too strong. RPBE's error is mostly that of NH₃ and two alkanes, which it binds too weakly or not at all. In rev-vdW-DF2, 7 differences between them of over 0.2 eV (0.61 on average) were 25% off, and 100% had the right sign. So rev-vdW-DF2 missed our pass mark (0.2 eV and 25%, with differences under 50% off and 85% right in sign). Trends between faces are barely tested. No measured case had a halogen, a precursor or a large ligand, or was on Mo or a compound. In all 26 whole reactions that were checked against tabulated enthalpies (of metal halides, carbonyls and RuO₄), all four methods put the way from the gaseous precursor to the film too far uphill, by a mean 1.6 to 1.9 eV a molecule (47% to 57% of the mean size). Their spread doesn't show this error, and how it's shared among the steps is unknown."], "members": [{"member": "Al₃Ti(110)", "rev-vdW-DF2": 0.04, "r²SCAN+rVV10": 0.04, "optB88-vdW": 0.04, "RPBE": -0.17}, {"member": "γ-TiAl(110)", "rev-vdW-DF2": 0.17, "r²SCAN+rVV10": 0.17, "optB88-vdW": 0.17, "RPBE": -0.03}], "agreement": {"margin": 0.05, "all methods but RPBE": {"on_each_member's_sign": {"agree": 1, "disagree": 0, "too_close_to_tell": 1}, "on_each_pair's_order": {"agree": 1, "disagree": 0}}, "all methods": {"on_each_member's_sign": {"agree": 0, "disagree": 0, "too_close_to_tell": 2}, "on_each_pair's_order": {"agree": 1, "disagree": 0}}, "r²SCAN+rVV10 against rev-vdW-DF2": {"on_each_member's_sign": {"agree": 1, "disagree": 0, "too_close_to_tell": 1}, "on_each_pair's_order": {"agree": 1, "disagree": 0}, "mean_difference": 0.0, "mean_absolute_difference_as_percent_of_the_mean_size": 0.0, "mean_absolute_difference_in_changes_between_members_as_percent_of_their_mean_size": 0.0}, "optB88-vdW against rev-vdW-DF2": {"on_each_member's_sign": {"agree": 1, "disagree": 0, "too_close_to_tell": 1}, "on_each_pair's_order": {"agree": 1, "disagree": 0}, "mean_difference": 0.0, "mean_absolute_difference_as_percent_of_the_mean_size": 0.0, "mean_absolute_difference_in_changes_between_members_as_percent_of_their_mean_size": 0.0}, "RPBE against rev-vdW-DF2": {"on_each_member's_sign": {"agree": 0, "disagree": 0, "too_close_to_tell": 2}, "on_each_pair's_order": {"agree": 1, "disagree": 0}, "mean_difference": -0.205, "mean_absolute_difference_as_percent_of_the_mean_size": 195.2, "mean_absolute_difference_in_changes_between_members_as_percent_of_their_mean_size": 7.7}}}, {"quantity": "the barrier, as the rise from the reactants to the highest of them, the top and the products, in eV", "methods_and_checks": ["Plane-wave PAW DFT. rev-vdW-DF2 made the structures and vibrations, from starts that learned potentials proposed, and r²SCAN+rVV10, optB88-vdW and RPBE are single points on those structures. optB88-vdW is close kin to rev-vdW-DF2, so their agreement shows little, and RPBE has no dispersion, so it binds large fragments too weakly. A star marks what is adsorbed. Each fragment is alone in its cell on a clean face, where a film that grows is crowded and rough. Energies are electronic, with no zero-point energy unless they say so. Against 15 barriers of small molecules on Ru, Rh, Ir and NiAl, derived from measurements (three are those of functionals that match molecular beams, one of them RPBE), the mean absolute error was 0.41 eV (46% of the mean size) in rev-vdW-DF2, 0.50 (55%) in r²SCAN+rVV10, 0.35 (39%) in optB88-vdW and 0.16 (18%) in RPBE. On average rev-vdW-DF2 put the 7 from the gas 0.56 eV (77%) too low, the 5 splittings on the surface 0.29 eV (31%) too low and the 3 recombinations 0.28 eV (22%) too high. In rev-vdW-DF2, 29 differences between them of over 0.2 eV (0.87 on average) were 58% off, and 86% had the right sign. So rev-vdW-DF2 missed our pass mark (0.2 eV and 25%, with differences under 50% off and 85% right in sign). RPBE met it. Trends between faces are barely tested. No measured case had a halogen, a precursor or a large ligand, or was on Mo or a silicide. In all 26 whole reactions that were checked against tabulated enthalpies (of metal halides, carbonyls and RuO₄), all four methods put the way from the gaseous precursor to the film too far uphill, by a mean 1.6 to 1.9 eV a molecule (47% to 57% of the mean size). Their spread doesn't show this error, and how it's shared among the steps is unknown."], "members": [{"member": "Al₃Ti(110)", "note": "Further bonds part past its top.", "rev-vdW-DF2": 0.55, "r²SCAN+rVV10": 0.54, "optB88-vdW": 0.53, "RPBE": 0.67}, {"member": "γ-TiAl(110)", "note": "The minimum just before the top, with the reactants side by side, lies 0.10 eV below them apart, so the barrier from there is that much higher.", "rev-vdW-DF2": 0.42, "r²SCAN+rVV10": 0.49, "optB88-vdW": 0.4, "RPBE": 0.47}], "agreement": {"margin": 0.05, "all methods but RPBE": {"on_each_member's_sign": {"agree": 2, "disagree": 0}, "on_each_pair's_order": {"agree": 0, "disagree": 0, "too_close_to_tell": 1}}, "all methods": {"on_each_member's_sign": {"agree": 2, "disagree": 0}, "on_each_pair's_order": {"agree": 0, "disagree": 0, "too_close_to_tell": 1}}, "r²SCAN+rVV10 against rev-vdW-DF2": {"on_each_member's_sign": {"agree": 2, "disagree": 0}, "on_each_pair's_order": {"agree": 0, "disagree": 0, "too_close_to_tell": 1}, "mean_difference": 0.03, "mean_absolute_difference_as_percent_of_the_mean_size": 8.2, "mean_absolute_difference_in_changes_between_members_as_percent_of_their_mean_size": 61.5}, "optB88-vdW against rev-vdW-DF2": {"on_each_member's_sign": {"agree": 2, "disagree": 0}, "on_each_pair's_order": {"agree": 1, "disagree": 0}, "mean_difference": -0.02, "mean_absolute_difference_as_percent_of_the_mean_size": 4.1, "mean_absolute_difference_in_changes_between_members_as_percent_of_their_mean_size": 0.0}, "RPBE against rev-vdW-DF2": {"on_each_member's_sign": {"agree": 2, "disagree": 0}, "on_each_pair's_order": {"agree": 1, "disagree": 0}, "mean_difference": 0.085, "mean_absolute_difference_as_percent_of_the_mean_size": 17.5, "mean_absolute_difference_in_changes_between_members_as_percent_of_their_mean_size": 53.8}}}]}